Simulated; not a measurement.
{"formula": "CaLa4As5", "space_group": "Immm", "property": "optical response and colour of a metal", "method": {"name": "r²SCAN+rVV10", "program": "dft", "known_error": "In our tests on 21 metals, its reflectance near 633 nm missed the measured one by 4 percentage points in the median, but by 19 to 28 in copper, TiN and AuAl₂, and in an earlier test by 38 in VN."}, "notes": ["The spectrum is that of independent particles, without local fields or spin–orbit coupling. The free electrons' damping isn't calculated, but taken as 0.1 eV. The transitions between bands are smeared by 0.1 eV, and their lifetimes, which would smooth peaks and dips, are left out.", "A reflectance is a flat surface's at normal incidence, and the colour is that of its mirror reflection in daylight. They and ε are means over polarisations. The film is free-standing and has that mean ε, and the sunlight is AM1.5G. The sphere is far smaller than the wavelength, and a value for a range is a mean over photon energy. The dip is the lowest clear local minimum from 390 to 750 nm, and its place is only rough.", "r²SCAN+rVV10 misplaces the f levels of La, so the transitions from or to them are unreliable.", "The lowest plasmon is taken as the first energy at which ε₁ rises through zero with an ε₂ under 2, or under 5 if that zero is sharp. The strongest peak of energy loss can lie far higher. Over 8 eV ε₁ often grazes zero, so the plasmon can be many eV wide, and another zero could have counted. Its energy hasn't been tested against measurement."], "values": {"unscreened_plasma_energy_of_free_electrons_eV": 2.28, "least_unscreened_plasma_energy_over_polarisations_eV": 1.81, "polarisation_of_plasmon_and_onset": "along b", "lowest_plasmon_eV": 10.4, "interband_onset_eV": null, "reflectance_percent": {"450 nm": 27, "550 nm": 28, "633 nm": 27, "650 nm": 28}, "permittivity_at_633_nm": {"ε1": 5.0, "ε2": 6.0}, "dip_in_reflectance": {"wavelength_nm": 610, "reflectance_percent": 27}, "interband_ε2": {"0.5 eV": 19, "0.75 eV": 5.7, "1 eV": 6.5, "1.25 eV": 7.4, "1.5 eV": 7.6, "2 eV": 5.8, "3 eV": 5.9, "5 eV": 7.2}, "colour_CIELAB": {"L*": 59, "a*": -1, "b*": 1, "C*": 1}, "sunlight_absorbed_by_an_opaque_piece_percent": 67, "daylight_through_a_10_nm_film_percent": 54, "width_of_hyperbolic_range_eV": 0.0, "absorption_of_a_small_sphere_in_water_um2_per_um3": {"400 to 700 nm": 12, "700 to 1350 nm": 8.8}, "mean_interband_ε2_from_800_to_2500_nm": 7.8}, "structure": {"cell": {"a": 4.357, "b": 6.136, "c": 21.702}, "sites": [["Ca", "2a", 0, 0, 0], ["La", "4i", 0, 0, 0.1983], ["La", "4i", 0, 0, 0.4022], ["As", "2d", 0.5, 0, 0.5], ["As", "4j", 0.5, 0, 0.1009], ["As", "4j", 0.5, 0, 0.3006]], "relaxed_in": "r²SCAN+rVV10", "starting_structure": "a calculated one from the Alexandria database"}, "ground_state": {"method": "r²SCAN+rVV10", "program": "dft", "energy_above_hull_meV_per_atom": 66, "magnetic_order": "none"}, "notes_on_the_results": {"notes": ["The free electrons' plasma energy is 2.28 eV (2.3 along a, 2.6 along b and 1.8 along c). The plasmon is given for light polarised along b, where the crystal conducts best. That polarisation's ε₁ first rises through zero at 0.80 eV, but with an ε₂ of 6.3 that is too damped to count as a plasmon. The lowest zero that is sharp, or has little loss, is the plasmon at 10.40 eV.", "Up to 8 eV, the mean ε₂ of the transitions between bands has local peaks of 7.6 at 1.4 eV and 8.9 at 4.5 eV. For light polarised along b, the ε₂ of the transitions between bands is already over 1 at 0.3 eV, the lowest energy that is looked at, so no onset is given. A clear window, in which it stays under 1 just above the plasmon, is looked for only where the plasmon lies under 5 eV.", "At 633 nm, depending on the polarisation, it reflects 26% along a, 28% along b and 27% along c, a contrast of 3 points by the unrounded values.", "Between 0.5 and 5 eV, a small sphere of it in water absorbs with its most prominent peak at 0.82 eV, where its cross-section for each volume is 12 μm² per μm³ and ε is −2.7 + 6.4i for the polarisation that absorbs most. By 5 eV that cross-section has risen further, to 45. The sphere's plasmon needs ε₁ near −3.5 and a small ε₂.", "From 0.80 eV to 0.89 eV, ε₁ is negative for one polarisation and positive for another. But to count as hyperbolic it has to be larger in size than ε₂ in both, and no such range is 0.05 eV wide. Within that stretch it comes nearest at 0.85 eV, where ε is −1.5 + 6.3i along a, 1.7 + 6.8i along b and −1.7 + 6.4i along c."]}, "run_times": {"this_property": ["r²SCAN+rVV10 single point with independent-particle optics (10 atoms, 240 k-points, 120-point k-mesh for the optics, 197 bands, k·p interpolation between the k-points): 55 s on 16 vCPUs (AMD EPYC)."]}}